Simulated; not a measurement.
{"formula": "La3ZnGa", "space_group": "Cmcm", "property": "relaxed structure and formation energy", "method": {"name": "r²SCAN", "program": "dft", "known_error": "On alloys and other crystals with few anions or none in our tests, it missed measured formation enthalpies by 0.05 eV per atom and volumes by 1.5% on average. Its competing phases and elements may have used any of our builds. Put on one zero, their energies agreed within 0.13 meV per atom in nine of ten, but about one magnetic run in fifty ended in another state."}, "notes": ["The hull is built from a list of measured and predicted phases of these elements, in the same method. Most of those were relaxed by a learned potential and then loosely by DFT, which in a few left the potential's cell as it was.", "The states at the Fermi level are averaged over about 0.1 eV.", "A label such as La1 counts that element's sites, in the structure's order.", "The formation energy is relative to double hcp La, hcp Zn and α-Ga.", "Our list of phases has no other structure of this formula, so none was compared.", "r²SCAN can give a metal moments that are too large, or that the real one lacks, and can choose the wrong order."], "values": {"formation_energy_eV_per_atom": -0.393, "energy_above_hull_meV_per_atom": 40, "cohesive_energy_eV_per_atom": 3.61, "band_gap_eV": 0.0, "states_at_fermi_level_per_eV_per_atom": 0.69, "unenhanced_sommerfeld_coefficient_mJ_per_K2_per_mol_of_atoms": 1.63, "density_g_per_cm3": 6.34, "volume_Å3_per_atom": 28.91, "magnetic_order": "ferromagnetic", "kind_of_order_is_decided_in_this_method": true, "net_moment_μB_per_formula_unit": 1.13, "dimensions_of_bonding": 3, "is_polar": false, "nearest_neighbours_Å": {"La–Zn": 3.19, "La–Ga": 3.22}, "neighbours": {"La1": "2 Zn at 3.21 Å, 2 Ga at 3.23 Å and 9 La at 3.59 to 3.83 Å", "La2": "4 Ga (2 at 3.27 and 2 at 3.28 Å), 4 Zn (2 at 3.29 and 2 at 3.30 Å) and 6 La (2 at 3.59 and 4 at 3.83 Å)", "La3": "2 Zn at 3.19 Å, 2 Ga at 3.22 Å and 9 La at 3.59 to 3.83 Å", "Zn": "8 La at 3.19 to 3.30 Å", "Ga": "8 La at 3.22 to 3.28 Å"}, "shortest_distances_of_other_pairs_Å": {"Zn–Ga": 3.73}, "lowest_mixture_of_other_formulas": [{"formula": "La5Ga3", "space_group": "P4/ncc", "share_of_atoms": 0.533, "formation_energy_eV_per_atom": -0.557, "structure_is_from": "the Materials Project"}, {"formula": "LaZn", "space_group": "Pm-3m", "share_of_atoms": 0.267, "formation_energy_eV_per_atom": -0.329, "structure_is_from": "the Materials Project"}, {"formula": "La2Zn", "space_group": "I4/mmm", "share_of_atoms": 0.2, "formation_energy_eV_per_atom": -0.242, "structure_is_by_analogy": true}], "energy_above_that_mixture_meV_per_atom": 40}, "structure": {"cell": {"a": 5.419, "b": 19.719, "c": 5.411}, "sites": [["La", "4c", 0, 0.0671, 0.25], ["La", "4c", 0, 0.2493, 0.25], ["La", "4c", 0, 0.4316, 0.25], ["Zn", "4c", 0, 0.6545, 0.25], ["Ga", "4c", 0, 0.8435, 0.25]], "relaxed_in": "r²SCAN", "before_relaxation": {"source": "a calculated one from the Alexandria database", "space_group": "Cmcm", "cell": {"a": 5.407, "b": 19.566, "c": 5.404}, "sites": [["La", "4c", 0, 0.0617, 0.25], ["La", "4c", 0, 0.2472, 0.25], ["La", "4c", 0, 0.4303, 0.25], ["Zn", "4c", 0, 0.6533, 0.25], ["Ga", "4c", 0, 0.8456, 0.25]]}}, "notes_on_the_results": {"notes": ["DFT reaches this structure both by itself and after a learned potential has taken the relaxation's first steps. No distortion of lower symmetry was looked for, except any that an order of spins or orbitals brings, so the crystal may be unstable against one."]}, "run_times": {"relaxation_and_ground_state": ["The learned potential PET-MAD, first guess at the structure, which DFT may not use (10 atoms): 13 s on 4 vCPUs (AMD EPYC).", "r²SCAN single point, 9 runs (10 atoms): from 12 s (128 k-points, light settings) to 93 s (128 k-points, spin-polarised, light settings) on 4 vCPUs, summing to 6.8 min.", "r²SCAN single point, 18 runs (spin-polarised): from 14 s (20 atoms, 64 k-points, light settings) to 46 s (20 atoms, 96 k-points, light settings) on 16 vCPUs (AMD EPYC), summing to 8.2 min.", "r²SCAN relaxation, 2 runs (10 atoms, spin-polarised): 15 s (75 k-points, 4 steps) and 23 s (128 k-points, 5 steps) on 16 vCPUs (AMD EPYC).", "r²SCAN single point with band energies (10 atoms, 336 k-points, bands at 149 k-points, spin-polarised): 34 s on 16 vCPUs (AMD EPYC).", "Together these used 3.0 vCPU-hours."]}}